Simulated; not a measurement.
{"formula": "NaSrFe4As4", "space_group": "Cmmm", "property": "plasma frequency and Fermi velocity", "method": {"name": "r²SCAN", "program": "The DFT code and BoltzTraP2 26.3.1", "known_error": "In our tests on 28 metals, its plasma frequencies missed the measured ones by 13% in the median and were mostly too high, most of all in the magnets Fe and FeSn, at 1.7 and 2.6 times the measured."}, "notes": ["BoltzTraP2 interpolated the bands from 4570 irreducible k-points. The sums over the Fermi surface are at 300 K, without spin–orbit coupling. The plasma frequency is Drude's, unscreened. All electrons are taken to have one mean free path λ, which isn't calculated. Correlations that make electrons heavier are left out.", "These are the figures of the magnetic order that is given, and can change much with that order.", "The remaining notes are on the crystal's structure and ground state.", "r²SCAN puts the magnetic metals Cr, Fe and Co too low in energy beside many of their compounds, so one that has been made can seem unstable, most of all where that element is among its competing phases.", "In square sheets of Fe in tetrahedra, r²SCAN gives moments that are too large, and often a gap. Real crystals with such sheets are mostly metals, with smaller moments or, as in FeSe and LiFeAs, no magnetic order.", "r²SCAN can give a metal moments that are too large, or that the real one lacks, and can choose the wrong order."], "values": {"plasma_frequency_eV": 1.63, "rms_fermi_velocity_1e5_m_per_s": 2.03, "resistivity_times_mean_free_path_1e-16_ohm_m2": 43.9, "lowest_plasma_frequency_eV": 1.27, "highest_plasma_frequency_eV": 1.99, "resistivity_times_mean_free_path_along_best_axis_1e-16_ohm_m2": 31.3, "resistivity_times_mean_free_path_along_worst_axis_1e-16_ohm_m2": 79.2}, "structure": {"cell": {"a": 5.646, "b": 13.01, "c": 5.346}, "sites": [["Na", "2a", 0, 0, 0], ["Sr", "2c", 0.5, 0, 0.5], ["Fe", "8m", 0.25, 0.25, 0.2627], ["As", "4i", 0, 0.3575, 0], ["As", "4j", 0, 0.1339, 0.5]], "relaxed_in": "r²SCAN", "starting_structure": "a calculated one, made by putting other elements into a structure from the Materials Project or the Crystallography Open Database and relaxing it with the learned potential PET-OMat"}, "ground_state": {"method": "r²SCAN", "program": "dft", "energy_above_hull_meV_per_atom": 1, "magnetic_order": "antiferromagnetic"}, "notes_on_the_results": {"notes": ["The plasma frequency is 1.99 eV along a, 1.56 along c and 1.27 along b, with a root mean square of 1.63. On their own k-mesh, these sums have 0.49 states per eV and atom at the Fermi level.", "The resistivity times λ is 31.3 × 10⁻¹⁶ Ω m² along a, 42.2 along c and 79.2 along b, with a harmonic mean of 43.9."]}, "run_times": {"this_property": ["r²SCAN single point with band energies, 24 runs (20 atoms, 240 k-points, spin-polarised): from 28 s (bands at 52 k-points) to 2.7 min (bands at 437 k-points) on 16 vCPUs, summing to 37 min.", "BoltzTraP2, band interpolation and Boltzmann transport, 5 runs (20 atoms, 12 bands): from 3 s (102 irreducible k-points) to 18 s (1,748 irreducible k-points) on 4 vCPUs (AMD EPYC), summing to 37 s.", "BoltzTraP2, band interpolation and Boltzmann transport (20 atoms, 12 bands, 4,570 irreducible k-points): 73 s on 32 vCPUs (AMD EPYC).", "Together these used 11 vCPU-hours."]}}